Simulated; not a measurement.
{"formula": "Ca2RhGa", "space_group": "R3m", "property": "Bader charges", "method": {"name": "r²SCAN+rVV10, with Bader's analysis of the density", "program": "our DFT code", "known_error": "In our tests on over 100 crystals, our DFT code's and VASP's mean charges of an element differed by 0.01 e in the median, and by about 0.3 e at most, in perchlorates, where our DFT code's match a calculation with all the electrons."}, "notes": ["A Bader charge is not an oxidation state: in a salt it's usually smaller, and in an alloy it also counts how the atoms share the space.", "Our own script averages the atoms' charges, and gives any maximum of the density on a bond between two like atoms of a non-metal or metalloid to those atoms.", "Electrons between the atoms, as in an electride, count as an atom's unless the density has a maximum there."], "values": {"mean_charges_e": {"Ca": 1.08, "Rh": -1.82, "Ga": -0.33}, "mean_basin_volumes_Å3": {"Ca": 25.4, "Rh": 37.6, "Ga": 23.9}}, "structure": {"cell": {"a": 4.215, "c": 21.9}, "sites": [["Ca", "3a", 0, 0, 0], ["Ca", "3a", 0, 0, 0.1751], ["Rh", "3a", 0, 0, 0.4204], ["Ga", "3a", 0, 0, 0.7544]], "relaxed_in": "r²SCAN+rVV10", "starting_structure": "a calculated one from the Alexandria database"}, "ground_state": {"method": "r²SCAN+rVV10", "program": "our DFT code", "energy_above_hull_meV_per_atom": 62, "magnetic_order": "none"}, "run_times": {"this_property": ["Our DFT code, r²SCAN+rVV10 single point with Bader charges (4 atoms, 2,048 k-points): 50 s on 4 vCPUs (Intel Xeon)."]}}